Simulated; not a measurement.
{"formula": "VN", "space_group": "I4_1md", "property": "lattice thermal conductivity", "of": {"temperature_K": 600}, "method": {"name": "the phonons' Boltzmann equation with three-phonon, four-phonon and isotope scattering but none by electrons, and wave-like tunnelling between branches, on forces from r²SCAN", "program": "The DFT code, phono3py 4.13 and FourPhonon 1.3, with our own scripts for the force constants", "known_error": "In our test of r²SCAN near 300 K on 44 crystals that are bonded in three dimensions, it lay typically 13% above single crystals' measured values and 50% above polycrystals', and one in ten was off by a factor of 2. None of those was a metal or a magnet, or held hydrogen."}, "notes": ["The conductivity is a mean over directions, for the perfect lattice as it is at 0 K, whether or not that survives to this temperature.", "The force constants were fitted to the forces in 128 randomly displaced supercells, without the long-range forces of Born charges, for which the crystal's gap in r²SCAN is too narrow.", "The strongest bonds set the cubic forces' share, which says little of a loosely held atom.", "The carriers' medians are weighted by the heat that each mode carries, and that of the free path needn't be the product of the other two. These medians follow whichever modes still carry the heat, so more scattering can raise them.", "Branches are counted from the lowest at each wavevector.", "The phonons' mesh has 3,610 wavevectors, and a listed mode's share of the heat is that of all its equivalent wavevectors together. The modes nearest Γ also stand for the longer waves that the mesh misses, so their shares, and those of the lowest frequencies, depend on the mesh.", "Tunnelling between branches is in the conductivity, and is left out of the shares of the heat and of the medians.", "The grains' walls are taken to scatter every phonon. The values by axis within one grain have the bulk crystal's tunnelling.", "As calculated, the crystal has no gap, or one of under 0.1 eV. Heat that electrons carry, which is most of a good metal's, is left out, and so is their scattering of phonons.", "The heat capacity and the diffusivity too are the vibrations' alone.", "Wavevectors q are in the reciprocal axes of the conventional cell."], "caution": "The crystal's structure or ground state is in some doubt; see the notes after the results.", "values": {"conductivity_W_per_m_K": 55, "conductivity_by_axis_W_per_m_K": {"a": 60, "b": 60, "c": 43}, "isotopically_pure_conductivity_W_per_m_K": 55, "conductivity_in_100_nm_grains_W_per_m_K": 37, "conductivity_by_axis_within_one_100_nm_grain_W_per_m_K": {"a": 42, "b": 42, "c": 28}, "frequency_below_which_heat_is_carried_in_100_nm_grains_cm-1": {"50%": 284, "90%": 428}, "percent_of_heat_by_the_lowest_three_branches_in_100_nm_grains": 65, "lattice_thermal_diffusivity_mm2_per_s": 13, "isochoric_heat_capacity_MJ_per_m3_K": 4.36, "heat_carriers": {"median_free_path_nm": 33, "median_speed_km_per_s": 5.8, "median_lifetime_ps": 6.4, "percent_of_heat_capacity_that_carries_half_the_heat": 3.6}, "frequency_below_which_heat_is_carried_cm-1": {"50%": 238, "90%": 404}, "percent_of_heat_by_frequency_cm-1": {"0 to 100": 12, "100 to 150": 14, "150 to 200": 15, "200 to 250": 12, "250 to 300": 13, "300 to 350": 13, "350 to 400": 11, "400 to 450": 5, "450 to 500": 0, "over 500": 5}, "percent_of_heat_by_branch": {"1": 19, "2": 29, "3": 24, "4": 8, "5": 9, "6": 6, "7 to 12": 5}, "modes_that_carry_the_most_heat": [{"branch": 3, "at": "q = (1/19, 0, 0)", "equivalent_wavevectors": 4, "frequency_cm-1": 75, "speed_km_per_s": 11, "lifetime_ps": 51, "percent_of_heat": 3.1}, {"branch": 3, "at": "q = (1/19, 0, 1/5)", "equivalent_wavevectors": 8, "frequency_cm-1": 101, "speed_km_per_s": 10, "lifetime_ps": 22, "percent_of_heat": 2.0}, {"branch": 3, "at": "q = (0, 0, 1/5)", "equivalent_wavevectors": 2, "frequency_cm-1": 74, "speed_km_per_s": 10, "lifetime_ps": 51, "percent_of_heat": 1.4}, {"branch": 2, "at": "q = (1/19, 0, 1/5)", "equivalent_wavevectors": 8, "frequency_cm-1": 67, "speed_km_per_s": 6.9, "lifetime_ps": 32, "percent_of_heat": 1.3}, {"branch": 3, "at": "q = (2/19, 1/19, 1/5)", "equivalent_wavevectors": 16, "frequency_cm-1": 174, "speed_km_per_s": 10, "lifetime_ps": 9.9, "percent_of_heat": 1.2}, {"branch": 3, "at": "q = (1/19, 1/19, 1/5)", "equivalent_wavevectors": 8, "frequency_cm-1": 122, "speed_km_per_s": 10, "lifetime_ps": 14, "percent_of_heat": 1.1}, {"branch": 3, "at": "q = (2/19, 0, 1/5)", "equivalent_wavevectors": 8, "frequency_cm-1": 162, "speed_km_per_s": 10, "lifetime_ps": 14, "percent_of_heat": 1.0}, {"branch": 2, "at": "q = (2/19, 1/19, 2/5)", "equivalent_wavevectors": 16, "frequency_cm-1": 139, "speed_km_per_s": 6.6, "lifetime_ps": 18, "percent_of_heat": 0.9}], "heat_capacity_weighted_anharmonic_linewidth_percent_of_frequency": 0.4, "cubic_forces_at_classical_thermal_displacements_percent_of_harmonic": 13, "four_phonon_percent_of_heat_carrying_phonons_scattering": 4, "tunnelling_percent_of_conductivity": 1}, "structure": {"cell": {"a": 2.672, "c": 9.495}, "sites": [["V", "4a", 0, 0, 0], ["N", "4a", 0, 0, 0.4177]], "relaxed_in": "r²SCAN", "starting_structure": "a guess, made by putting other elements into a known structure and scaling its cell"}, "ground_state": {"method": "r²SCAN", "program": "dft", "energy_above_hull_meV_per_atom": 26, "magnetic_order": "none"}, "notes_on_the_results": {"notes": ["The conductivity would be 6% higher without four-phonon scattering, and 4% lower in the relaxation-time approximation.", "Our own correction for the longest sound waves, which phono3py's mesh samples poorly, gives 6% of the conductivity.", "By the fitted force constants, the lowest optical mode at Γ is 295 cm⁻¹, moving the atoms mostly perpendicular to c, with 91% of its kinetic energy on V; and the lowest mode of the waves that double the cell, at the zone-boundary point q = (0, 0, 1), is 194 cm⁻¹, moving the atoms mostly perpendicular to c, with 84% of its kinetic energy on V and 16% on N.", "A separate calculation of its harmonic spectrum, by frozen waves, found no imaginary mode at its own wavevectors.", "The remaining notes are on the crystal's structure and ground state.", "The crystal lies 26 meV per atom above another structure of this formula, one from the Materials Project in space group P-6m2.", "In r²SCAN, a gap as narrow as this crystal's is often half the real one, or less."]}, "run_times": {"this_property": ["Drawing of randomly displaced supercells: 1 s on 4 vCPUs (Intel Xeon).", "r²SCAN single point, 100 runs: from 8 s (24 atoms, 80 k-points) to 52 s (32 atoms, 180 k-points) on 16 vCPUs (AMD EPYC), summing to 26 min.", "r²SCAN single point, 32 runs: from 19 s (16 atoms, 100 k-points) to 34 s (16 atoms, 140 k-points) on 4 vCPUs (AMD EPYC), summing to 13 min.", "phono3py and FourPhonon, phonon Boltzmann transport with three-phonon scattering and randomly sampled four-phonon processes, after a fit of force constants to given forces (4 atoms, 3,610 three-phonon q-points): 4.8 min on 16 vCPUs (Intel Xeon).", "Together these used 9.1 vCPU-hours."]}}